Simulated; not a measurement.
{"formula": "ScMnPt6", "space_group": "P4/mmm", "property": "magnetocrystalline anisotropy and orbital moments", "method": {"name": "r²SCAN with spin–orbit coupling, in the projected form, by second variation, summed by tetrahedra", "program": "dft", "known_error": "On 20 ferromagnetic metals in our tests, given their measured structures and orders, it had the measured easy direction for 16 and the anisotropy constant within a factor of two for 10, but another order can reverse its sign. r²SCAN has no unique form for spins that can tilt. On 60 random magnets with small cells, in the DFT code but with smearing, older PAW data and coarser k-meshes, the spin–orbit part in its multicollinear form, which we trust less, differed from the projected form's by a median of 21%, and had the other sign for 6. In the projected form, second variation came within 10% of self-consistent runs for 56 of the 58 of those that had both."}, "notes": ["With so heavy an element, second variation can be a third off a self-consistent result.", "The anisotropy is for 0 K, and includes the dipolar energy. We haven't tested the orbital moments against measurements.", "An element's sites are numbered as they come in the structure.", "The remaining notes are on the crystal's structure and ground state.", "r²SCAN can give a metal moments that are too large, or that the real one lacks, and can choose the wrong order."], "values": {"anisotropy_constant_MJ_per_m3": -0.95, "anisotropy_energy_meV_per_magnetic_atom": -0.73, "easy_plane_at_right_angles_to": "c", "direction_is_clear_of_the_k_point_error": true, "field_that_turns_it_out_of_the_plane_T": 5.4, "spin_magnetisation_T": 0.44, "orbital_moments_μB": {"spins along c": {"Sc": 0.012, "Mn": 0.026, "Pt1": 0.013, "Pt2": 0.002, "Pt3": 0.014}, "spins along [110]": {"Sc": 0.009, "Mn": 0.025, "Pt1": 0.017, "Pt2": -0.01, "Pt3": 0.017}}}, "structure": {"cell": {"a": 3.942, "c": 7.91}, "sites": [["Sc", "1a", 0, 0, 0], ["Mn", "1b", 0, 0, 0.5], ["Pt", "1c", 0.5, 0.5, 0], ["Pt", "1d", 0.5, 0.5, 0.5], ["Pt", "4i", 0, 0.5, 0.2541]], "relaxed_in": "r²SCAN", "starting_structure": "a calculated one from the Alexandria database"}, "ground_state": {"method": "r²SCAN", "program": "dft", "energy_above_hull_meV_per_atom": 7, "magnetic_order": "ferromagnetic"}, "notes_on_the_results": {"notes": ["Spin–orbit coupling is added to the collinear state by second variation. In r²SCAN the spin moments within atomic spheres are Mn 4.12, Pt1 0.07, Pt2 0.12, Pt3 0.12 μB.", "The spins lie in the plane at right angles to c. Along c they cost 0.73 meV per magnetic atom more, so K = −0.95 MJ/m³, to within about 0.09 from the k-points and how they are summed.", "In meV per magnetic atom, the energy along [110] less that along c is made of −0.74 from spin–orbit coupling in second variation with smearing, +0.07 from removing the smearing and −0.06 from the dipolar fields between the atoms (without a sample's shape). Half the change in each element's spin–orbit energy is Sc +0.01, Mn +0.11, Pt −0.96. That splits what two elements cause together equally between them, and would add up to the first part if second order were exact.", "Orbital moments are means over a site's atoms, projected on orthogonalised (Löwdin) atomic orbitals, in second variation, and positive where parallel to the atom's spin.", "As a magnet it has no easy axis, and so no magnetic hardness.", "The dipolar part is summed over the spin density of the run without spin–orbit coupling. It leaves out each atom's field on itself, taking an atom to be all the points that lie nearest to it.", "In its projected form, r²SCAN sees the spin density only along the direction that is being tested, so a tilt of the spins away from that direction has no exchange field.", "The finest k-mesh has 11,664 points. The directions' energies are summed on it by tetrahedra, which have no smearing but converge more slowly with the k-mesh. The density, the spin and orbital moments and the elements' shares have a Gaussian smearing of 0.1 eV. The PAW data and the cutoff, of 627 eV, are the defaults of the DFT code."]}, "run_times": {"this_property": ["r²SCAN single point (8 atoms, 432 k-points, spin-polarised): 30 s on 4 vCPUs (Intel Xeon).", "NumPy and SciPy, dipolar sum over the spin density: 4 s on 4 vCPUs (Intel Xeon).", "r²SCAN single point with force-theorem magnetic anisotropy, continued from the converged state, 2 runs (8 atoms, 432 k-points, spin-polarised): 4.1 min (3,456-point k-mesh for the non-self-consistent bands) and 10 min (11,664-point k-mesh for the non-self-consistent bands) on 4 vCPUs (Intel Xeon).", "Together these used 60 vCPU-minutes."]}}